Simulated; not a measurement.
{"formula": "La3BiO4Cl4", "space_group": "Amm2", "property": "band gap", "method": {"name": "HSE06, without phonons or spin–orbit coupling, but for the values that name the coupling", "program": "dft", "known_error": "In our tests on 56 compounds of Tl, Pb or Bi, HSE06 without spin–orbit coupling missed the measured gap by 0.5 eV on average, and was usually too wide."}, "notes": ["The change that spin–orbit coupling makes to the gap is from HSE06 made self-consistent with it.", "In our tests on 16 gaps under 4 eV, HSE06 with the coupling was 0.2 eV narrower than measured on average, and it can be 1 eV narrower in an ionic crystal.", "Coordinates of k are in the reciprocal axes of the conventional cell."], "caution": "The crystal's structure or ground state is in some doubt; see the notes after the results.", "structure": {"cell": {"a": 4.069, "b": 8.121, "c": 14.176}, "sites": [["La", "2a", 0, 0, 0], ["La", "4e", 0.5, 0.247, 0.1807], ["Bi", "2a", 0, 0, 0.5146], ["O", "2b", 0.5, 0, 0.09], ["O", "2b", 0.5, 0, 0.5901], ["O", "4d", 0, 0.2411, 0.591], ["Cl", "2a", 0, 0, 0.2673], ["Cl", "2a", 0, 0, 0.7707], ["Cl", "4e", 0.5, 0.2394, 0.9048]], "relaxed_in": "r²SCAN", "starting_structure": "a calculated one, made by putting other elements into a structure from the Materials Project or the Crystallography Open Database and relaxing it with the learned potential PET-OMat"}, "values": {"band_gap_eV": 5.04, "gap_type": "indirect", "valence_top_at": "zone-boundary point k = (0, 0, 1)", "conduction_bottom_at": "zone-boundary point k = (0, 0.5, 0.5)", "least_direct_gap_eV": 5.16, "least_direct_gap_at": "zone-boundary point k = (0, 0.5, 0.5)", "band_gap_with_spin_orbit_eV": 4.41, "least_direct_gap_with_spin_orbit_eV": 4.61}, "ground_state": {"method": "r²SCAN", "program": "dft", "energy_above_hull_meV_per_atom": 6, "band_gap_eV": 4.34, "band_gap_with_spin_orbit_eV": 3.72, "magnetic_order": "none"}, "notes_on_the_results": {"notes": ["The remaining notes are on the crystal's structure and ground state.", "The crystal lies 6 meV per atom above another structure of this formula, one from our own calculations in space group P-1."]}, "run_times": {"this_property": ["HSE06 single point with band energies, 2 runs (12 atoms): 14 s (16 k-points, bands at 2 k-points) and 25 s (32 k-points, bands at 4 k-points) on 16 vCPUs (AMD EPYC).", "HSE06+SOC single point with band energies (12 atoms, 16 k-points, bands at 2 k-points): 80 s on 16 vCPUs (AMD EPYC).", "Together these used 32 vCPU-minutes."]}}